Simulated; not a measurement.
{"series": "The ions of WF5X, in the gas", "what_changes": "the ligand X", "about": "These values are gathered from the members' own records, and the series may have further members that aren't given here. A pair of members is compared in the methods that have both. The methods disagree on it if two put it in opposite orders, each by more than any stated margin, and it's otherwise too close to tell if one is within that margin. Signs are counted likewise. A percentage is null where the mean size is within the margin. Agreement between methods doesn't show that they're right.", "quantities": [{"quantity": "the vertical ionisation energy, in eV", "methods_and_checks": ["Single points in PySCF, in a triple-zeta basis with diffuse functions (quadruple zeta for CCSD(T)), on ωB97X-D3(BJ) structures, with a shared spin–orbit shift and, unless the value is vertical, zero-point energy. A member may never have been made. The check that follows covers only the members that are marked as within it. On 24 measured vertical ionisation energies of transition metals' compounds (d⁰ and d¹⁰ halides and oxides, metallocenes and two carbonyls), ωB97M-V is off by a mean of 0.22 eV (2.3%), which passes the limit of 5% that was set beforehand, as do its trends."], "members": [{"member": "WHF5 (X = H)", "ωB97M-V": 13.02, "PBE0-D3(BJ)": 12.75, "r²SCAN-D4": 12.42, "B2GP-PLYP-D3(BJ)": 12.79, "CCSD(T)": 12.96}, {"member": "WEtF5 (X = Et)", "ωB97M-V": 11.14, "PBE0-D3(BJ)": 10.94, "r²SCAN-D4": 10.66, "B2GP-PLYP-D3(BJ)": 11.06}, {"member": "W(iPr)F5 (X = iPr, isopropyl)", "ωB97M-V": 10.65, "PBE0-D3(BJ)": 10.46, "r²SCAN-D4": 10.2, "B2GP-PLYP-D3(BJ)": 10.61}, {"member": "W(tBu)F5 (X = tBu, tert-butyl)", "ωB97M-V": 10.32, "PBE0-D3(BJ)": 10.14, "r²SCAN-D4": 9.88, "B2GP-PLYP-D3(BJ)": 10.28}, {"member": "W(CF3)F5 (X = CF3, trifluoromethyl)", "ωB97M-V": 12.21, "PBE0-D3(BJ)": 12.04, "r²SCAN-D4": 11.68, "B2GP-PLYP-D3(BJ)": 12.17}, {"member": "W(vinyl)F5 (X = vinyl, vinyl)", "ωB97M-V": 10.97, "PBE0-D3(BJ)": 10.95, "r²SCAN-D4": 10.82, "B2GP-PLYP-D3(BJ)": 11.03}, {"member": "WPhF5 (X = Ph)", "ωB97M-V": 9.7, "PBE0-D3(BJ)": 9.69, "r²SCAN-D4": 9.63, "B2GP-PLYP-D3(BJ)": 9.8}, {"member": "W(SiMe3)F5 (X = SiMe3, trimethylsilyl)", "ωB97M-V": 9.77, "PBE0-D3(BJ)": 9.58, "r²SCAN-D4": 9.33, "B2GP-PLYP-D3(BJ)": 9.72}, {"member": "WF6 (X = F)", "note": "CCSD(T) is unsure, since its triples move it by 0.61 eV for this value. In B2GP-PLYP-D3(BJ), WF6⁺ at the neutral's structure slid away from the electronic state that it started in.", "ωB97M-V": 15.59, "PBE0-D3(BJ)": 15.04, "r²SCAN-D4": 14.36, "B2GP-PLYP-D3(BJ)": 15.84, "CCSD(T)": 15.56}, {"member": "WF5Cl (X = Cl)", "ωB97M-V": 12.9, "PBE0-D3(BJ)": 12.83, "r²SCAN-D4": 12.67, "B2GP-PLYP-D3(BJ)": 12.85, "CCSD(T)": 12.92}, {"member": "WF5(NCO) (X = NCO, isocyanato)", "ωB97M-V": 12.33, "PBE0-D3(BJ)": 12.29, "r²SCAN-D4": 12.08, "B2GP-PLYP-D3(BJ)": 12.47}, {"member": "WF5(NH2) (X = NH2, amido)", "ωB97M-V": 11.57, "PBE0-D3(BJ)": 11.45, "r²SCAN-D4": 11.25, "B2GP-PLYP-D3(BJ)": 11.54, "CCSD(T)": 11.65}, {"member": "WF5(NHMe) (X = NHMe, methylamido)", "ωB97M-V": 10.73, "PBE0-D3(BJ)": 10.62, "r²SCAN-D4": 10.41, "B2GP-PLYP-D3(BJ)": 10.8}, {"member": "WF5(NHtBu) (X = NHtBu, tert-butylamido)", "ωB97M-V": 10.36, "PBE0-D3(BJ)": 10.19, "r²SCAN-D4": 9.97, "B2GP-PLYP-D3(BJ)": 10.44}, {"member": "WF5(NEtMe) (X = NEtMe, ethylmethylamido)", "ωB97M-V": 10.03, "PBE0-D3(BJ)": 9.91, "r²SCAN-D4": 9.71, "B2GP-PLYP-D3(BJ)": 10.14}, {"member": "WF5(NEt2) (X = NEt2, diethylamido)", "ωB97M-V": 9.92, "PBE0-D3(BJ)": 9.79, "r²SCAN-D4": 9.58, "B2GP-PLYP-D3(BJ)": 10.03}, {"member": "WF5(NiPr2) (X = NiPr2, diisopropylamido)", "ωB97M-V": 9.76, "PBE0-D3(BJ)": 9.59, "r²SCAN-D4": 9.38, "B2GP-PLYP-D3(BJ)": 9.87}, {"member": "WF5(OH) (X = OH, hydroxo)", "ωB97M-V": 13.8, "PBE0-D3(BJ)": 13.56, "r²SCAN-D4": 13.14, "B2GP-PLYP-D3(BJ)": 13.83, "CCSD(T)": 13.88}, {"member": "WF5(OEt) (X = OEt, ethoxo)", "ωB97M-V": 12.24, "PBE0-D3(BJ)": 12.02, "r²SCAN-D4": 11.67, "B2GP-PLYP-D3(BJ)": 12.37}, {"member": "WF5(OiPr) (X = OiPr, isopropoxo)", "ωB97M-V": 11.97, "PBE0-D3(BJ)": 11.73, "r²SCAN-D4": 11.41, "B2GP-PLYP-D3(BJ)": 12.1}, {"member": "WF5(OtBu) (X = OtBu, tert-butoxo)", "ωB97M-V": 11.77, "PBE0-D3(BJ)": 11.52, "r²SCAN-D4": 11.19, "B2GP-PLYP-D3(BJ)": 11.85}, {"member": "WF5(OSiMe3) (X = OSiMe3, trimethylsiloxo)", "ωB97M-V": 11.25, "PBE0-D3(BJ)": 10.98, "r²SCAN-D4": 10.7, "B2GP-PLYP-D3(BJ)": 11.31}, {"member": "WF5(SH) (X = SH, sulfanyl)", "ωB97M-V": 10.99, "PBE0-D3(BJ)": 10.96, "r²SCAN-D4": 10.87, "B2GP-PLYP-D3(BJ)": 10.97, "CCSD(T)": 11.06}, {"member": "WF5(SMe) (X = SMe, methanethiolato)", "ωB97M-V": 10.33, "PBE0-D3(BJ)": 10.29, "r²SCAN-D4": 10.18, "B2GP-PLYP-D3(BJ)": 10.38}], "agreement": {"margin": 0.05, "all methods": {"on_each_member's_sign": {"agree": 24, "disagree": 0}, "on_each_pair's_order": {"agree": 259, "disagree": 9, "too_close_to_tell": 8}}, "PBE0-D3(BJ) against ωB97M-V": {"on_each_member's_sign": {"agree": 24, "disagree": 0}, "on_each_pair's_order": {"agree": 262, "disagree": 3, "too_close_to_tell": 11}, "mean_difference": -0.167, "mean_absolute_difference_as_percent_of_the_mean_size": 1.5, "mean_absolute_difference_in_changes_between_members_as_percent_of_their_mean_size": 7.7}, "r²SCAN-D4 against ωB97M-V": {"on_each_member's_sign": {"agree": 24, "disagree": 0}, "on_each_pair's_order": {"agree": 259, "disagree": 8, "too_close_to_tell": 9}, "mean_difference": -0.422, "mean_absolute_difference_as_percent_of_the_mean_size": 3.7, "mean_absolute_difference_in_changes_between_members_as_percent_of_their_mean_size": 15.7}, "B2GP-PLYP-D3(BJ) against ωB97M-V": {"on_each_member's_sign": {"agree": 24, "disagree": 0}, "on_each_pair's_order": {"agree": 267, "disagree": 2, "too_close_to_tell": 7}, "mean_difference": 0.0387, "mean_absolute_difference_as_percent_of_the_mean_size": 0.8, "mean_absolute_difference_in_changes_between_members_as_percent_of_their_mean_size": 6.9}, "CCSD(T) against ωB97M-V": {"on_each_member's_sign": {"agree": 6, "disagree": 0}, "on_each_pair's_order": {"agree": 14, "disagree": 0, "too_close_to_tell": 1}, "mean_difference": 0.0267, "mean_absolute_difference_as_percent_of_the_mean_size": 0.4, "mean_absolute_difference_in_changes_between_members_as_percent_of_their_mean_size": 3.6}}}, {"quantity": "the adiabatic ionisation energy, in eV", "methods_and_checks": ["Single points in PySCF, in a triple-zeta basis with diffuse functions (quadruple zeta for CCSD(T)), on ωB97X-D3(BJ) structures, with a shared spin–orbit shift and, unless the value is vertical, zero-point energy. A member may never have been made. Each ion has the lowest form that any start reached. Other isomers weren't searched for, and may lie lower. The check that follows covers only the members that are marked as within it. On 23 measured adiabatic ionisation energies of transition metals' compounds (small oxides, carbonyls, Cp compounds and three monofluorides), ωB97M-V is off by a mean of 0.22 eV (2.9%), which passes the limit of 5% that was set beforehand, as do its trends."], "members": [{"member": "WHF5 (X = H)", "note": "WHF5⁺ has 1 stretched or broken W–H bond (2.94 Å) and 1 new F–H contact at a bonding distance (0.94 Å). So this value isn't comparable with an intact ion's.", "ωB97M-V": 8.86, "PBE0-D3(BJ)": 8.96, "r²SCAN-D4": 9.2, "B2GP-PLYP-D3(BJ)": 8.95, "CCSD(T)": 8.92}, {"member": "WEtF5 (X = Et)", "ωB97M-V": 9.7, "PBE0-D3(BJ)": 9.56, "r²SCAN-D4": 9.39, "B2GP-PLYP-D3(BJ)": 9.64}, {"member": "W(iPr)F5 (X = iPr, isopropyl)", "note": "W(iPr)F5⁺ has 1 stretched or broken W–C bond (3.47 Å). Without the long bond, its pieces are WF5 (Hirshfeld charge +0.51) and C3H7 (Hirshfeld charge +0.50). DFT tends to favour such a sharing of the charge falsely. So this value isn't comparable with an intact ion's.", "ωB97M-V": 8.56, "PBE0-D3(BJ)": 8.73, "r²SCAN-D4": 8.94, "B2GP-PLYP-D3(BJ)": 8.79}, {"member": "W(tBu)F5 (X = tBu, tert-butyl)", "note": "W(tBu)F5⁺ has 1 stretched or broken W–C bond (3.98 Å). Without the long bond, its pieces are WF5 (Hirshfeld charge +0.18) and C4H9 (Hirshfeld charge +0.82). So this value isn't comparable with an intact ion's. ", "ωB97M-V": 7.93, "PBE0-D3(BJ)": 8.08, "r²SCAN-D4": 8.24, "B2GP-PLYP-D3(BJ)": 8.21}, {"member": "W(CF3)F5 (X = CF3, trifluoromethyl)", "note": "W(CF3)F5⁺ has 1 stretched or broken W–C bond (3.37 Å) and 1 new C–F contact at a bonding distance (1.45 Å). So this value isn't comparable with an intact ion's.", "ωB97M-V": 9.14, "PBE0-D3(BJ)": 9.26, "r²SCAN-D4": 9.55, "B2GP-PLYP-D3(BJ)": 9.34}, {"member": "W(vinyl)F5 (X = vinyl, vinyl)", "note": "W(vinyl)F5⁺ has 1 stretched or broken W–F bond (3.44 Å), 1 new W–C contact at a bonding distance (2.41 Å) and 1 new C–F contact at a bonding distance (1.30 Å). So this value isn't comparable with an intact ion's.", "ωB97M-V": 9.24, "PBE0-D3(BJ)": 9.26, "r²SCAN-D4": 9.54, "B2GP-PLYP-D3(BJ)": 9.5}, {"member": "WPhF5 (X = Ph)", "note": "WPhF5⁺ has 1 new C–F contact at a bonding distance (1.46 Å). So this value isn't comparable with an intact ion's.", "ωB97M-V": 9.04, "PBE0-D3(BJ)": 9.21, "r²SCAN-D4": 9.46, "B2GP-PLYP-D3(BJ)": 9.38}, {"member": "W(SiMe3)F5 (X = SiMe3, trimethylsilyl)", "note": "W(SiMe3)F5⁺ has 1 new Si–F contact at a bonding distance (1.80 Å). So this value isn't comparable with an intact ion's.", "ωB97M-V": 6.68, "PBE0-D3(BJ)": 6.83, "r²SCAN-D4": 6.98, "B2GP-PLYP-D3(BJ)": 6.84}, {"member": "WF6 (X = F)", "ωB97M-V": 13.79, "PBE0-D3(BJ)": 13.7, "r²SCAN-D4": 13.74, "B2GP-PLYP-D3(BJ)": 13.8, "CCSD(T)": 13.86}, {"member": "WF5Cl (X = Cl)", "ωB97M-V": 11.61, "PBE0-D3(BJ)": 11.61, "r²SCAN-D4": 11.62, "B2GP-PLYP-D3(BJ)": 11.6, "CCSD(T)": 11.64}, {"member": "WF5(NCO) (X = NCO, isocyanato)", "ωB97M-V": 11.25, "PBE0-D3(BJ)": 11.29, "r²SCAN-D4": 11.21, "B2GP-PLYP-D3(BJ)": 11.43}, {"member": "WF5(NH2) (X = NH2, amido)", "ωB97M-V": 10.28, "PBE0-D3(BJ)": 10.2, "r²SCAN-D4": 10.09, "B2GP-PLYP-D3(BJ)": 10.27, "CCSD(T)": 10.35}, {"member": "WF5(NHMe) (X = NHMe, methylamido)", "note": "In ωB97M-V the form found of WF5(NHMe)⁺ lies 0.52 eV above WF5 and NHMe⁺ (rearranged), so it's at best metastable, and a loose complex of those would be lower.", "ωB97M-V": 9.59, "PBE0-D3(BJ)": 9.51, "r²SCAN-D4": 9.38, "B2GP-PLYP-D3(BJ)": 9.67}, {"member": "WF5(NHtBu) (X = NHtBu, tert-butylamido)", "note": "In ωB97M-V the form found of WF5(NHtBu)⁺ lies 1.28 eV above WF5 and NHtBu⁺ (rearranged), so it's at best metastable, and a loose complex of those would be lower.", "ωB97M-V": 9.34, "PBE0-D3(BJ)": 9.22, "r²SCAN-D4": 9.09, "B2GP-PLYP-D3(BJ)": 9.43}, {"member": "WF5(NEtMe) (X = NEtMe, ethylmethylamido)", "note": "In ωB97M-V the form found of WF5(NEtMe)⁺ lies 0.90 eV above WF5 and NEtMe⁺ (rearranged), so it's at best metastable, and a loose complex of those would be lower.", "ωB97M-V": 9.04, "PBE0-D3(BJ)": 8.95, "r²SCAN-D4": 8.83, "B2GP-PLYP-D3(BJ)": 9.17}, {"member": "WF5(NEt2) (X = NEt2, diethylamido)", "note": "In ωB97M-V the form found of WF5(NEt2)⁺ lies 0.92 eV above WF5 and NEt2⁺ (rearranged), so it's at best metastable, and a loose complex of those would be lower.", "ωB97M-V": 8.99, "PBE0-D3(BJ)": 8.89, "r²SCAN-D4": 8.77, "B2GP-PLYP-D3(BJ)": 9.13}, {"member": "WF5(NiPr2) (X = NiPr2, diisopropylamido)", "note": "In ωB97M-V the form found of WF5(NiPr2)⁺ lies 1.38 eV above WF5 and NiPr2⁺ (rearranged), so it's at best metastable, and a loose complex of those would be lower. ", "ωB97M-V": 8.87, "PBE0-D3(BJ)": 8.76, "r²SCAN-D4": 8.63, "B2GP-PLYP-D3(BJ)": 9.02}, {"member": "WF5(OH) (X = OH, hydroxo)", "ωB97M-V": 11.91, "PBE0-D3(BJ)": 11.83, "r²SCAN-D4": 11.77, "B2GP-PLYP-D3(BJ)": 11.94, "CCSD(T)": 11.99}, {"member": "WF5(OEt) (X = OEt, ethoxo)", "note": "In ωB97M-V the form found of WF5(OEt)⁺ lies 0.79 eV above WF5 and OEt⁺ (rearranged), so it's at best metastable, and a loose complex of those would be lower.", "ωB97M-V": 10.79, "PBE0-D3(BJ)": 10.7, "r²SCAN-D4": 10.56, "B2GP-PLYP-D3(BJ)": 10.95}, {"member": "WF5(OiPr) (X = OiPr, isopropoxo)", "note": "In ωB97M-V the form found of WF5(OiPr)⁺ lies 1.14 eV above WF5 and OiPr⁺ (rearranged), so it's at best metastable, and a loose complex of those would be lower.", "ωB97M-V": 10.57, "PBE0-D3(BJ)": 10.47, "r²SCAN-D4": 10.29, "B2GP-PLYP-D3(BJ)": 10.69}, {"member": "WF5(OtBu) (X = OtBu, tert-butoxo)", "note": "In ωB97M-V the form found of WF5(OtBu)⁺ lies 0.63 eV above WF5 and OtBu⁺ (rearranged), so it's at best metastable, and a loose complex of those would be lower.", "ωB97M-V": 10.42, "PBE0-D3(BJ)": 10.3, "r²SCAN-D4": 10.09, "B2GP-PLYP-D3(BJ)": 10.53}, {"member": "WF5(OSiMe3) (X = OSiMe3, trimethylsiloxo)", "ωB97M-V": 9.98, "PBE0-D3(BJ)": 9.87, "r²SCAN-D4": 9.7, "B2GP-PLYP-D3(BJ)": 10.0}, {"member": "WF5(SH) (X = SH, sulfanyl)", "ωB97M-V": 9.97, "PBE0-D3(BJ)": 9.95, "r²SCAN-D4": 9.94, "B2GP-PLYP-D3(BJ)": 9.98, "CCSD(T)": 10.05}, {"member": "WF5(SMe) (X = SMe, methanethiolato)", "ωB97M-V": 9.37, "PBE0-D3(BJ)": 9.35, "r²SCAN-D4": 9.33, "B2GP-PLYP-D3(BJ)": 9.44}], "agreement": {"margin": 0.05, "all methods": {"on_each_member's_sign": {"agree": 24, "disagree": 0}, "on_each_pair's_order": {"agree": 246, "disagree": 19, "too_close_to_tell": 11}}, "PBE0-D3(BJ) against ωB97M-V": {"on_each_member's_sign": {"agree": 24, "disagree": 0}, "on_each_pair's_order": {"agree": 260, "disagree": 1, "too_close_to_tell": 15}, "mean_difference": -0.0179, "mean_absolute_difference_as_percent_of_the_mean_size": 1.0, "mean_absolute_difference_in_changes_between_members_as_percent_of_their_mean_size": 7.5}, "r²SCAN-D4 against ωB97M-V": {"on_each_member's_sign": {"agree": 24, "disagree": 0}, "on_each_pair's_order": {"agree": 248, "disagree": 18, "too_close_to_tell": 10}, "mean_difference": -0.0242, "mean_absolute_difference_as_percent_of_the_mean_size": 2.3, "mean_absolute_difference_in_changes_between_members_as_percent_of_their_mean_size": 18.8}, "B2GP-PLYP-D3(BJ) against ωB97M-V": {"on_each_member's_sign": {"agree": 24, "disagree": 0}, "on_each_pair's_order": {"agree": 265, "disagree": 2, "too_close_to_tell": 9}, "mean_difference": 0.116, "mean_absolute_difference_as_percent_of_the_mean_size": 1.3, "mean_absolute_difference_in_changes_between_members_as_percent_of_their_mean_size": 7.5}, "CCSD(T) against ωB97M-V": {"on_each_member's_sign": {"agree": 6, "disagree": 0}, "on_each_pair's_order": {"agree": 15, "disagree": 0}, "mean_difference": 0.065, "mean_absolute_difference_as_percent_of_the_mean_size": 0.6, "mean_absolute_difference_in_changes_between_members_as_percent_of_their_mean_size": 1.0}}}, {"quantity": "the adiabatic electron affinity, in eV", "methods_and_checks": ["Single points in PySCF, in a triple-zeta basis with diffuse functions (quadruple zeta for CCSD(T)), on ωB97X-D3(BJ) structures, with a shared spin–orbit shift and, unless the value is vertical, zero-point energy. A member may never have been made. Each ion has the lowest form that any start reached. Other isomers weren't searched for, and may lie lower. The check that follows covers only the members that are marked as within it. On 36 measured adiabatic electron affinities of transition metals' compounds (mostly oxides and carbonyls, with only two halides), ωB97M-V is off by a mean of 0.20 eV (9.8%), which passes the limit of 12% that was set beforehand, as do its trends."], "members": [{"member": "WHF5 (X = H)", "ωB97M-V": 3.17, "PBE0-D3(BJ)": 2.92, "r²SCAN-D4": 2.68, "B2GP-PLYP-D3(BJ)": 3.04, "CCSD(T)": 3.16}, {"member": "WEtF5 (X = Et)", "ωB97M-V": 2.9, "PBE0-D3(BJ)": 2.65, "r²SCAN-D4": 2.38, "B2GP-PLYP-D3(BJ)": 2.72}, {"member": "W(iPr)F5 (X = iPr, isopropyl)", "ωB97M-V": 2.86, "PBE0-D3(BJ)": 2.61, "r²SCAN-D4": 2.35, "B2GP-PLYP-D3(BJ)": 2.68}, {"member": "W(tBu)F5 (X = tBu, tert-butyl)", "ωB97M-V": 2.9, "PBE0-D3(BJ)": 2.65, "r²SCAN-D4": 2.39, "B2GP-PLYP-D3(BJ)": 2.7}, {"member": "W(CF3)F5 (X = CF3, trifluoromethyl)", "ωB97M-V": 3.84, "PBE0-D3(BJ)": 3.54, "r²SCAN-D4": 3.25, "B2GP-PLYP-D3(BJ)": 3.68}, {"member": "W(vinyl)F5 (X = vinyl, vinyl)", "ωB97M-V": 3.11, "PBE0-D3(BJ)": 2.88, "r²SCAN-D4": 2.65, "B2GP-PLYP-D3(BJ)": 2.9}, {"member": "WPhF5 (X = Ph)", "ωB97M-V": 3.24, "PBE0-D3(BJ)": 2.97, "r²SCAN-D4": 2.7, "B2GP-PLYP-D3(BJ)": 3.01}, {"member": "W(SiMe3)F5 (X = SiMe3, trimethylsilyl)", "ωB97M-V": 2.73, "PBE0-D3(BJ)": 2.58, "r²SCAN-D4": 2.39, "B2GP-PLYP-D3(BJ)": 2.61}, {"member": "WF6 (X = F)", "ωB97M-V": 3.2, "PBE0-D3(BJ)": 2.97, "r²SCAN-D4": 2.67, "B2GP-PLYP-D3(BJ)": 3.02, "CCSD(T)": 3.16}, {"member": "WF5Cl (X = Cl)", "ωB97M-V": 3.57, "PBE0-D3(BJ)": 3.31, "r²SCAN-D4": 3.02, "B2GP-PLYP-D3(BJ)": 3.34, "CCSD(T)": 3.5}, {"member": "WF5(NCO) (X = NCO, isocyanato)", "ωB97M-V": 3.45, "PBE0-D3(BJ)": 3.17, "r²SCAN-D4": 2.87, "B2GP-PLYP-D3(BJ)": 3.21}, {"member": "WF5(NH2) (X = NH2, amido)", "ωB97M-V": 2.77, "PBE0-D3(BJ)": 2.55, "r²SCAN-D4": 2.27, "B2GP-PLYP-D3(BJ)": 2.58, "CCSD(T)": 2.71}, {"member": "WF5(NHMe) (X = NHMe, methylamido)", "ωB97M-V": 2.69, "PBE0-D3(BJ)": 2.46, "r²SCAN-D4": 2.19, "B2GP-PLYP-D3(BJ)": 2.47}, {"member": "WF5(NHtBu) (X = NHtBu, tert-butylamido)", "ωB97M-V": 2.76, "PBE0-D3(BJ)": 2.52, "r²SCAN-D4": 2.27, "B2GP-PLYP-D3(BJ)": 2.51}, {"member": "WF5(NEtMe) (X = NEtMe, ethylmethylamido)", "ωB97M-V": 2.69, "PBE0-D3(BJ)": 2.46, "r²SCAN-D4": 2.2, "B2GP-PLYP-D3(BJ)": 2.43}, {"member": "WF5(NEt2) (X = NEt2, diethylamido)", "ωB97M-V": 2.68, "PBE0-D3(BJ)": 2.44, "r²SCAN-D4": 2.18, "B2GP-PLYP-D3(BJ)": 2.41}, {"member": "WF5(NiPr2) (X = NiPr2, diisopropylamido)", "ωB97M-V": 2.7, "PBE0-D3(BJ)": 2.46, "r²SCAN-D4": 2.21, "B2GP-PLYP-D3(BJ)": 2.41}, {"member": "WF5(OH) (X = OH, hydroxo)", "ωB97M-V": 2.83, "PBE0-D3(BJ)": 2.6, "r²SCAN-D4": 2.31, "B2GP-PLYP-D3(BJ)": 2.64, "CCSD(T)": 2.81}, {"member": "WF5(OEt) (X = OEt, ethoxo)", "ωB97M-V": 2.55, "PBE0-D3(BJ)": 2.28, "r²SCAN-D4": 2.0, "B2GP-PLYP-D3(BJ)": 2.3}, {"member": "WF5(OiPr) (X = OiPr, isopropoxo)", "ωB97M-V": 2.54, "PBE0-D3(BJ)": 2.26, "r²SCAN-D4": 1.99, "B2GP-PLYP-D3(BJ)": 2.28}, {"member": "WF5(OtBu) (X = OtBu, tert-butoxo)", "ωB97M-V": 2.47, "PBE0-D3(BJ)": 2.19, "r²SCAN-D4": 1.92, "B2GP-PLYP-D3(BJ)": 2.2}, {"member": "WF5(OSiMe3) (X = OSiMe3, trimethylsiloxo)", "ωB97M-V": 2.62, "PBE0-D3(BJ)": 2.31, "r²SCAN-D4": 2.06, "B2GP-PLYP-D3(BJ)": 2.38}, {"member": "WF5(SH) (X = SH, sulfanyl)", "ωB97M-V": 3.43, "PBE0-D3(BJ)": 3.18, "r²SCAN-D4": 2.91, "B2GP-PLYP-D3(BJ)": 3.18, "CCSD(T)": 3.34}, {"member": "WF5(SMe) (X = SMe, methanethiolato)", "ωB97M-V": 3.28, "PBE0-D3(BJ)": 3.02, "r²SCAN-D4": 2.78, "B2GP-PLYP-D3(BJ)": 3.0}], "agreement": {"margin": 0.05, "all methods": {"on_each_member's_sign": {"agree": 24, "disagree": 0}, "on_each_pair's_order": {"agree": 234, "disagree": 1, "too_close_to_tell": 41}}, "PBE0-D3(BJ) against ωB97M-V": {"on_each_member's_sign": {"agree": 24, "disagree": 0}, "on_each_pair's_order": {"agree": 244, "disagree": 0, "too_close_to_tell": 32}, "mean_difference": -0.25, "mean_absolute_difference_as_percent_of_the_mean_size": 8.5, "mean_absolute_difference_in_changes_between_members_as_percent_of_their_mean_size": 8.1}, "r²SCAN-D4 against ωB97M-V": {"on_each_member's_sign": {"agree": 24, "disagree": 0}, "on_each_pair's_order": {"agree": 244, "disagree": 1, "too_close_to_tell": 31}, "mean_difference": -0.514, "mean_absolute_difference_as_percent_of_the_mean_size": 17.4, "mean_absolute_difference_in_changes_between_members_as_percent_of_their_mean_size": 11.9}, "B2GP-PLYP-D3(BJ) against ωB97M-V": {"on_each_member's_sign": {"agree": 24, "disagree": 0}, "on_each_pair's_order": {"agree": 246, "disagree": 0, "too_close_to_tell": 30}, "mean_difference": -0.22, "mean_absolute_difference_as_percent_of_the_mean_size": 7.4, "mean_absolute_difference_in_changes_between_members_as_percent_of_their_mean_size": 12.9}, "CCSD(T) against ωB97M-V": {"on_each_member's_sign": {"agree": 6, "disagree": 0}, "on_each_pair's_order": {"agree": 14, "disagree": 0, "too_close_to_tell": 1}, "mean_difference": -0.0483, "mean_absolute_difference_as_percent_of_the_mean_size": 1.5, "mean_absolute_difference_in_changes_between_members_as_percent_of_their_mean_size": 9.8}}}, {"quantity": "the peak of the total cross section for ionisation by electrons, in Å²", "methods_and_checks": ["The binary-encounter-Bethe (BEB) model, on PySCF's Hartree–Fock orbitals with its threshold moved to DFT's ionisation energy, or on G₀W₀'s levels from ωB97X-D3(BJ). Both have core potentials beyond Ne. On 1 measured peak cross section of a transition metal's compound, BEB on Hartree–Fock's levels is off by 0.30 Å² (2.0%), but that is too few to judge."], "members": [{"member": "WHF5 (X = H)", "BEB on Hartree–Fock's levels": 8.27, "BEB on G₀W₀'s levels": 10.2}, {"member": "WEtF5 (X = Et)", "BEB on Hartree–Fock's levels": 12.7, "BEB on G₀W₀'s levels": 15.4}, {"member": "W(iPr)F5 (X = iPr, isopropyl)", "BEB on Hartree–Fock's levels": 15.0, "BEB on G₀W₀'s levels": 18.1}, {"member": "W(tBu)F5 (X = tBu, tert-butyl)", "BEB on Hartree–Fock's levels": 17.3, "BEB on G₀W₀'s levels": 20.8}, {"member": "W(CF3)F5 (X = CF3, trifluoromethyl)", "BEB on Hartree–Fock's levels": 11.7, "BEB on G₀W₀'s levels": 14.6}, {"member": "W(vinyl)F5 (X = vinyl, vinyl)", "BEB on Hartree–Fock's levels": 11.9, "BEB on G₀W₀'s levels": 14.6}, {"member": "WPhF5 (X = Ph)", "BEB on Hartree–Fock's levels": 18.8, "BEB on G₀W₀'s levels": 22.8}, {"member": "W(SiMe3)F5 (X = SiMe3, trimethylsilyl)", "BEB on Hartree–Fock's levels": 18.7, "BEB on G₀W₀'s levels": 22.2}, {"member": "WF6 (X = F)", "BEB on Hartree–Fock's levels": 8.7, "BEB on G₀W₀'s levels": 10.6}, {"member": "WF5Cl (X = Cl)", "BEB on Hartree–Fock's levels": 10.3, "BEB on G₀W₀'s levels": 12.5}, {"member": "WF5(NCO) (X = NCO, isocyanato)", "BEB on Hartree–Fock's levels": 11.4, "BEB on G₀W₀'s levels": 14.0}, {"member": "WF5(NH2) (X = NH2, amido)", "BEB on Hartree–Fock's levels": 10.0, "BEB on G₀W₀'s levels": 12.4}, {"member": "WF5(NHMe) (X = NHMe, methylamido)", "BEB on Hartree–Fock's levels": 12.2, "BEB on G₀W₀'s levels": 14.9}, {"member": "WF5(NHtBu) (X = NHtBu, tert-butylamido)", "BEB on Hartree–Fock's levels": 18.9, "BEB on G₀W₀'s levels": 22.7}, {"member": "WF5(NEtMe) (X = NEtMe, ethylmethylamido)", "BEB on Hartree–Fock's levels": 16.6, "BEB on G₀W₀'s levels": 20.1}, {"member": "WF5(NEt2) (X = NEt2, diethylamido)", "BEB on Hartree–Fock's levels": 18.9, "BEB on G₀W₀'s levels": 22.7}, {"member": "WF5(NiPr2) (X = NiPr2, diisopropylamido)", "BEB on Hartree–Fock's levels": 23.5, "BEB on G₀W₀'s levels": 28.1}, {"member": "WF5(OH) (X = OH, hydroxo)", "BEB on Hartree–Fock's levels": 9.32, "BEB on G₀W₀'s levels": 11.7}, {"member": "WF5(OEt) (X = OEt, ethoxo)", "BEB on Hartree–Fock's levels": 13.6, "BEB on G₀W₀'s levels": 16.6}, {"member": "WF5(OiPr) (X = OiPr, isopropoxo)", "BEB on Hartree–Fock's levels": 16.0, "BEB on G₀W₀'s levels": 19.1}, {"member": "WF5(OtBu) (X = OtBu, tert-butoxo)", "BEB on Hartree–Fock's levels": 18.2, "BEB on G₀W₀'s levels": 21.7}, {"member": "WF5(OSiMe3) (X = OSiMe3, trimethylsiloxo)", "BEB on Hartree–Fock's levels": 19.3, "BEB on G₀W₀'s levels": 22.8}, {"member": "WF5(SH) (X = SH, sulfanyl)", "BEB on Hartree–Fock's levels": 10.9, "BEB on G₀W₀'s levels": 13.3}, {"member": "WF5(SMe) (X = SMe, methanethiolato)", "BEB on Hartree–Fock's levels": 13.2, "BEB on G₀W₀'s levels": 16.1}], "agreement": {"BEB on G₀W₀'s levels against BEB on Hartree–Fock's levels": {"on_each_member's_sign": {"agree": 24, "disagree": 0}, "on_each_pair's_order": {"agree": 271, "disagree": 2, "too_close_to_tell": 3}, "mean_difference": 3.03, "mean_absolute_difference_as_percent_of_the_mean_size": 21.0, "mean_absolute_difference_in_changes_between_members_as_percent_of_their_mean_size": 16.4}}}, {"quantity": "the mean static electronic polarisability, in Å³", "methods_and_checks": ["ωB97M-V without its VV10 term, in PySCF, with all electrons in x2c-TZVPPall and diffuse functions. The polarisability is the electronic part alone, from the dipole in small static fields. The check that follows covers only the members that are marked as within it. On 16 measured polarisabilities (of hydrides, halides, three metallocenes and OsO4), ωB97M-V is off by a mean of 0.31 Å³ (3.6%), which passes the limit of 6% that was set beforehand, as do its trends."], "members": [{"member": "WHF5 (X = H)", "ωB97M-V": 6.85}, {"member": "WEtF5 (X = Et)", "ωB97M-V": 10.9}, {"member": "W(iPr)F5 (X = iPr, isopropyl)", "ωB97M-V": 12.7}, {"member": "W(tBu)F5 (X = tBu, tert-butyl)", "ωB97M-V": 14.6}, {"member": "W(CF3)F5 (X = CF3, trifluoromethyl)", "ωB97M-V": 9.29}, {"member": "W(vinyl)F5 (X = vinyl, vinyl)", "ωB97M-V": 11.0}, {"member": "WPhF5 (X = Ph)", "ωB97M-V": 18.0}, {"member": "W(SiMe3)F5 (X = SiMe3, trimethylsilyl)", "ωB97M-V": 16.6}, {"member": "WF6 (X = F)", "ωB97M-V": 6.86}, {"member": "WF5Cl (X = Cl)", "ωB97M-V": 9.16}, {"member": "WF5(NCO) (X = NCO, isocyanato)", "ωB97M-V": 10.9}, {"member": "WF5(NH2) (X = NH2, amido)", "ωB97M-V": 8.43}, {"member": "WF5(NHMe) (X = NHMe, methylamido)", "ωB97M-V": 10.5}, {"member": "WF5(NHtBu) (X = NHtBu, tert-butylamido)", "ωB97M-V": 15.9}, {"member": "WF5(NEtMe) (X = NEtMe, ethylmethylamido)", "ωB97M-V": 14.3}, {"member": "WF5(NEt2) (X = NEt2, diethylamido)", "ωB97M-V": 16.0}, {"member": "WF5(NiPr2) (X = NiPr2, diisopropylamido)", "ωB97M-V": 19.4}, {"member": "WF5(OH) (X = OH, hydroxo)", "ωB97M-V": 7.59}, {"member": "WF5(OEt) (X = OEt, ethoxo)", "ωB97M-V": 11.6}, {"member": "WF5(OiPr) (X = OiPr, isopropoxo)", "ωB97M-V": 13.5}, {"member": "WF5(OtBu) (X = OtBu, tert-butoxo)", "ωB97M-V": 15.2}, {"member": "WF5(OSiMe3) (X = OSiMe3, trimethylsiloxo)", "ωB97M-V": 16.8}, {"member": "WF5(SH) (X = SH, sulfanyl)", "ωB97M-V": 10.5}, {"member": "WF5(SMe) (X = SMe, methanethiolato)", "ωB97M-V": 12.5}]}]}